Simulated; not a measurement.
{"formula": "Rb2CO3", "space_group": "P2_1/c", "property": "relaxed structure and formation energy", "method": {"name": "r²SCAN", "program": "dft", "known_error": "On oxides and halides in our tests, it missed measured formation enthalpies by 0.07 eV per atom and volumes by 1% on average. Its competing phases and elements may have used one too. Put on one zero, their energies agreed within 0.13 meV per atom in nine of ten, but about one magnetic run in fifty ended in another state."}, "notes": ["The hull is built from a list of measured and predicted phases of these elements, in the same method. Most of those were relaxed by a learned potential and then loosely by DFT, which in a few left the potential's cell as it was.", "A label such as Rb1 counts that element's sites, in the structure's order.", "The formation energy is relative to bcc Rb, graphite and O₂ molecules.", "The gap in r²SCAN is typically 20 to 30% too narrow, by our tests."], "caution": "Some of these results are doubtful; see the notes after them.", "structure": {"cell": {"a": 5.866, "b": 10.044, "c": 7.399, "beta": 98.32}, "sites": [["Rb", "4e", 0.2371, 0.2258, 0.474], ["Rb", "4e", 0.2596, 0.5824, 0.3102], ["C", "4e", 0.2521, 0.5823, 0.7401], ["O", "4e", 0.089, 0.6332, 0.8177], ["O", "4e", 0.2379, 0.0397, 0.1826], ["O", "4e", 0.4301, 0.6528, 0.7164]], "relaxed_in": "r²SCAN", "before_relaxation": {"source": "a measured one from the Crystallography Open Database", "space_group": "P2_1/c", "cell": {"a": 5.875, "b": 10.129, "c": 7.307, "beta": 97.29}, "sites": [["Rb", "4e", 0.2386, 0.2344, 0.4765], ["Rb", "4e", 0.2568, 0.5824, 0.2965], ["C", "4e", 0.2623, 0.5824, 0.7557], ["O", "4e", 0.1015, 0.6343, 0.8344], ["O", "4e", 0.2449, 0.0373, 0.1994], ["O", "4e", 0.4406, 0.6501, 0.7333]]}}, "values": {"formation_energy_eV_per_atom": -1.885, "energy_above_hull_meV_per_atom": 0, "cohesive_energy_eV_per_atom": 4.82, "band_gap_eV": 4.16, "gap_is_direct": true, "least_direct_gap_eV": 4.16, "density_g_per_cm3": 3.56, "volume_Å3_per_atom": 17.97, "magnetic_order": "none", "dimensions_of_bonding": 3, "is_polar": false, "nearest_neighbours_Å": {"C–O": 1.29, "Rb–O": 2.78}, "neighbours": {"Rb1": "6 O at 2.78 to 3.02 Å [RbO₆ octahedron, angles 80 to 111°]", "Rb2": "9 O (8 at 2.96 to 3.11 and 1 at 3.67 Å), 4 C at 3.19 to 3.41 Å and 3 Rb (1 at 3.64, 1 at 3.69 and 1 at 3.79 Å) [1 more O at 4.06 Å]", "C": "3 O at 1.29 Å and 1 Rb at 3.19 Å", "O1": "1 C at 1.29 Å and 5 Rb (4 at 2.78 to 3.03 and 1 at 3.67 Å)", "O2": "1 C at 1.29 Å and 5 Rb at 2.82 to 3.04 Å", "O3": "1 C at 1.29 Å and 5 Rb at 2.84 to 3.11 Å"}, "lowest_mixture_of_other_formulas": [{"formula": "Rb3(CO3)2", "space_group": "Pnnm", "share_of_atoms": 0.458, "formation_energy_eV_per_atom": -1.701, "structure_is_from": "Alexandria"}, {"formula": "Rb4CO4", "space_group": "P2_1", "share_of_atoms": 0.375, "formation_energy_eV_per_atom": -1.437, "structure_is_from": "the Materials Project"}, {"formula": "Rb2C2O4", "space_group": "Pbam", "share_of_atoms": 0.167, "formation_energy_eV_per_atom": -1.665, "structure_is_from": "the Materials Project"}], "energy_above_that_mixture_meV_per_atom": -289}, "measured": ["Measured at an unlisted temperature: a = 5.875 Å, b = 10.129 Å, c = 7.307 Å and β = 97.29° (Chemistry - A European Journal 11, 1119, 2005; COD 1536449). The relaxed volume is the same. In the measured cell, the relaxed fractional coordinates put every atom within 0.14 Å of its measured place.", "The measured heat capacity is 19.6 J/(K·mol of atoms), at 298.15 K, from a thermochemical table (quoted by the CRC Handbook of Chemistry and Physics, 2000).", "The measured standard entropy is 30.22 J/(K·mol of atoms), at 298 K (quoted by the CRC Handbook of Chemistry and Physics, 2000).", "Measured: density 3.47 g/cm³.", "Measured: density 3.545 g/cm³.", "Measured: formation enthalpy -1136 kJ/mol (298 K).", "Measured: formation enthalpy -269.6 kcal/mol (298 K).", "Measured: formation enthalpy -1136 kJ/mol, or -1.9623 eV/atom (298 K).", "Measured: volume 17.97 Å³/atom (diffraction).", "Measured: volume 17.98 Å³/atom (diffraction)."], "notes_on_the_results": {"notes": ["DFT reaches this structure both by itself and after a learned potential has taken the relaxation's first steps. No distortion of lower symmetry was looked for, except any that an order of spins or orbitals brings, so the crystal may be unstable against one.", "Another structure of this formula, one from the Materials Project in space group Pnma, lies 5 meV per atom above the crystal, which counts as a tie, and its volume is about 3% larger.", "No moments survive from a start with parallel spins.", "The band gap is direct, at Γ."]}, "run_times": {"relaxation_and_ground_state": ["r²SCAN single point, 2 runs (24 atoms): 9 s (24 k-points, spin-polarised) and 21 s (90 k-points) on 16 vCPUs.", "r²SCAN single point (24 atoms, 24 k-points, spin-polarised): 14 s on 4 vCPUs (AMD EPYC).", "r²SCAN relaxation, 2 runs (24 atoms): 9 s (20 k-points, 5 steps) and 11 s (24 k-points, 7 steps) on 16 vCPUs (AMD EPYC).", "r²SCAN single point with band energies, 2 runs (24 atoms, 24 k-points): 6 s (bands at 21 k-points) and 16 s (bands at 80 k-points) on 16 vCPUs (AMD EPYC).", "Together these used 20 vCPU-minutes."]}}